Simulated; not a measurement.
{"formula": "Sc2Mg", "space_group": "Cmcm", "property": "Bader charges", "method": {"name": "r²SCAN, with Bader's analysis of the density", "program": "our DFT code", "known_error": "In our tests on over 100 crystals, our DFT code's and VASP's mean charges of an element differed by 0.01 e in the median, and by about 0.3 e at most, in perchlorates, where our DFT code's match a calculation with all the electrons."}, "notes": ["Sites are numbered by element in the order of the structure's list, and are given only where an element's atoms differ by 0.05 e or more.", "A Bader charge is not an oxidation state: in a salt it's usually smaller, and in an alloy it also counts how the atoms share the space.", "Our own script averages the atoms' charges, and gives any maximum of the density on a bond between two like atoms of a non-metal or metalloid to those atoms.", "Electrons between the atoms, as in an electride, count as an atom's unless the density has a maximum there."], "caution": "The crystal's structure or ground state is in some doubt; see the notes after the results.", "structure": {"cell": {"a": 3.344, "b": 16.44, "c": 5.23}, "sites": [["Sc", "4c", 0, 0.1032, 0.25], ["Sc", "4c", 0, 0.7745, 0.25], ["Mg", "4c", 0, 0.4382, 0.25]], "relaxed_in": "r²SCAN", "starting_structure": "a calculated one from the Materials Project"}, "values": {"mean_charges_e": {"Sc": 0.34, "Mg": -0.67}, "charges_of_unlike_sites_e": {"Sc1": 0.14, "Sc2": 0.54}, "mean_basin_volumes_Å3": {"Sc": 22.4, "Mg": 27.0}}, "ground_state": {"method": "r²SCAN", "program": "our DFT code", "energy_above_hull_meV_per_atom": 6, "magnetic_order": "ferromagnetic", "kind_of_order_is_decided_in_this_method": false}, "notes_on_the_results": {"notes": ["The remaining notes are on the crystal's structure and ground state.", "Learned potentials relaxed some other structures of this formula and put them higher, and DFT didn't calculate them, so one may still be lower.", "The magnetic order is undecided, since the lowest states are too close to rank with confidence. DFT often gives a metal weak moments that the real one lacks, so this one's may not be real."]}, "run_times": {"this_property": ["Our DFT code, r²SCAN single point with Bader charges (6 atoms, 864 k-points, spin-polarised): 30 s on 16 vCPUs (AMD EPYC)."]}}